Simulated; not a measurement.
{"formula": "Sr2MgIn3", "space_group": "Cm", "property": "electric field gradients and quadrupole couplings", "method": {"name": "r²SCAN", "program": "dft", "known_error": "In our tests on 74 crystals, 83 quadrupole couplings of various elements lay typically 10% from the measured ones, and within 25% four times in five, though small ones can be far off."}, "notes": ["The gradients are for atoms at rest. Vzz is the tensor's principal value of largest size. A coupling is the size of eQVzz/h, for the isotope's tabulated quadrupole moment Q (Stone, IAEA, INDC(NDS)-0833, 2021). A site's number counts its element's sites in the structure's order.", "Spin–orbit coupling is left out, which can move the gradients at and beside In. In our tests it moved some heavy elements' by next to nothing, and Bi's in Bi₂Se₃ by over half."], "caution": "Some of these results are doubtful; see the notes after them.", "values": {"sites": {"Sr1": {"Vzz_1e21_V_per_m2": 1.85, "asymmetry": 0.3, "isotope": "87Sr", "quadrupole_coupling_size_MHz": 13.6, "highest_NQR_line_MHz": 2.26}, "Sr2": {"Vzz_1e21_V_per_m2": 2.13, "asymmetry": 0.0, "isotope": "87Sr", "quadrupole_coupling_size_MHz": 15.7, "highest_NQR_line_MHz": 2.61}, "Mg": {"Vzz_1e21_V_per_m2": 0.91, "asymmetry": 0.18, "isotope": "25Mg", "quadrupole_coupling_size_MHz": 4.36, "highest_NQR_line_MHz": 1.3}, "In1": {"Vzz_1e21_V_per_m2": -3.42, "asymmetry": 0.76, "Vzz_axis": "at 71° to its shortest bond (to In)", "isotope": "115In", "quadrupole_coupling_size_MHz": 63.9, "highest_NQR_line_MHz": 10.1}, "In2": {"Vzz_1e21_V_per_m2": -6.41, "asymmetry": 0.72, "Vzz_axis": "at 58° to its shortest bond (to In)", "isotope": "115In", "quadrupole_coupling_size_MHz": 120, "highest_NQR_line_MHz": 19.1}, "In3": {"Vzz_1e21_V_per_m2": 10.7, "asymmetry": 0.81, "Vzz_axis": "at 78° to its shortest bond (to Mg)", "isotope": "115In", "quadrupole_coupling_size_MHz": 199, "highest_NQR_line_MHz": 31.4}}}, "structure": {"cell": {"a": 11.841, "b": 5.043, "c": 8.198, "beta": 132.47}, "sites": [["Sr", "2a", 0, 0, 0], ["Sr", "2a", 0.089, 0, 0.594], ["Mg", "2a", 0.3773, 0, 0.1987], ["In", "2a", 0.3856, 0, 0.5851], ["In", "2a", 0.7034, 0, 0.3964], ["In", "2a", 0.7086, 0, 0.0107]], "relaxed_in": "r²SCAN", "starting_structure": "a guess, made by putting other elements into another crystal's structure, and relaxing or resizing it with learned potentials"}, "ground_state": {"method": "r²SCAN", "program": "dft", "energy_above_hull_meV_per_atom": 7, "magnetic_order": "none"}, "notes_on_the_results": {"notes": ["By Löwdin's projections, In1's p orbital along the axis of Vzz holds 0.92 electrons, and the two across it 0.73 each on average; In2's p orbital along the axis of Vzz holds 0.90 electrons, and the two across it 0.74 each on average; In3's p orbital along the axis of Vzz holds 0.70 electrons, and the two across it 0.98 each on average. These counts move charge from anions to cations, so they compare only between sites with like neighbours, and to about 0.03 electron. In our tests such counts followed large changes of a gradient, but not always those of about 10%.", "At Sr1, Sr2 and Mg, a coarser mesh of k-points may change the gradient by up to a quarter, or by 0.04 × 10²¹ V/m² where it is small.", "Where the asymmetry is near 1, Vzz's sign and axis say little.", "The remaining notes are on the crystal's structure and ground state.", "Learned potentials relaxed some other structures of this formula and put them higher, and DFT didn't calculate them, so one may still be lower."]}, "run_times": {"this_property": ["r²SCAN single point with electric field gradients, 2 runs (6 atoms): 14 s (1,080 k-points) and 33 s (2,304 k-points) on 16 vCPUs (AMD EPYC).", "r²SCAN single point (6 atoms, 500 k-points): 46 s on 4 vCPUs (AMD EPYC).", "Together these used 16 vCPU-minutes."]}}